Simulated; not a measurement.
{"formula": "HfRh5Ge", "space_group": "P4/mmm", "property": "electric field gradients and quadrupole couplings", "method": {"name": "r²SCAN", "program": "dft", "known_error": "In our tests on 74 crystals, 83 quadrupole couplings of various elements lay typically 10% from the measured ones, and within 25% four times in five, though small ones can be far off."}, "notes": ["The gradients are for atoms at rest. Vzz is the tensor's principal value of largest size. A coupling is the size of eQVzz/h, for the isotope's tabulated quadrupole moment Q (Stone, IAEA, INDC(NDS)-0833, 2021). A site's number counts its element's sites in the structure's order.", "Spin–orbit coupling is left out, which can move the gradients at and beside Hf. In our tests it moved some heavy elements' by next to nothing, and Bi's in Bi₂Se₃ by over half."], "caution": "Some of these results are doubtful; see the notes after them.", "structure": {"cell": {"a": 4.004, "c": 6.659}, "sites": [["Hf", "1a", 0, 0, 0], ["Rh", "1c", 0.5, 0.5, 0], ["Rh", "4i", 0, 0.5, 0.2843], ["Ge", "1d", 0.5, 0.5, 0.5]], "relaxed_in": "r²SCAN", "starting_structure": "a calculated one from the Alexandria database"}, "values": {"sites": {"Hf": {"Vzz_1e21_V_per_m2": null}, "Rh1": {"Vzz_1e21_V_per_m2": -8.07, "asymmetry": 0.0}, "Rh2": {"Vzz_1e21_V_per_m2": -2.7, "asymmetry": 0.04}, "Ge": {"Vzz_1e21_V_per_m2": 3.15, "asymmetry": 0.0, "Vzz_axis": "along c", "isotope": "73Ge", "quadrupole_coupling_size_MHz": 14.9, "highest_NQR_line_MHz": 2.48}}}, "ground_state": {"method": "r²SCAN", "program": "dft", "energy_above_hull_meV_per_atom": 78, "magnetic_order": "none"}, "notes_on_the_results": {"notes": ["In 10²¹ V/m², Vzz comes out as −0.01 (asymmetry 0.00) at Hf. That isn't given as a value, since it changes much with the k-points.", "By Löwdin's projections, Ge's p orbital along the axis of Vzz holds 0.95 electrons, and the two across it 1.00 each on average. These counts move charge from anions to cations, so they compare only between sites with like neighbours, and to about 0.03 electron. In our tests an imbalance of under 0.2 electron followed the gradient poorly.", "At Rh1 and Rh2, a coarser mesh of k-points may change the gradient by up to a quarter, or by 0.04 × 10²¹ V/m² where it is small."]}, "run_times": {"this_property": ["r²SCAN single point with electric field gradients (7 atoms, 3,600 k-points): 14 s on 16 vCPUs (AMD EPYC).", "r²SCAN single point with electric field gradients (7 atoms, 1,694 k-points): 50 s on 4 vCPUs (Intel Xeon).", "r²SCAN single point (7 atoms, 810 k-points): 30 s on 4 vCPUs (Intel Xeon).", "Together these used 9.1 vCPU-minutes."]}}